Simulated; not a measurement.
{"formula": "Sc3SbTe3", "space_group": "I4_132", "property": "band gap", "method": {"name": "HSE06, without phonons or spin–orbit coupling, but for the values that name the coupling", "program": "dft", "known_error": "In our tests HSE06 closed several narrow gaps, of up to 0.3 eV, and an optical one of 0.75 eV. A zero can also be false where the real crystal has a lower symmetry."}, "notes": ["The calculation keeps the crystal's symmetry, so it could miss a gap that needs orbitals or charges to order, or atoms to pair.", "The change that spin–orbit coupling makes to the gap is from HSE06 made self-consistent with it."], "values": {"band_gap_eV": 0.0, "band_gap_with_spin_orbit_eV": 0.0}, "structure": {"cell": {"a": 11.675}, "sites": [["Sc", "24g", 0.125, 0.1261, 0.3761], ["Sb", "8a", 0.125, 0.125, 0.125], ["Te", "24h", 0.125, 0.3751, 0.8749]], "relaxed_in": "r²SCAN+rVV10", "starting_structure": "a calculated one from the Alexandria database"}, "ground_state": {"method": "r²SCAN+rVV10", "program": "dft", "energy_above_hull_meV_per_atom": 8, "band_gap_eV": 0.0, "band_gap_with_spin_orbit_eV": 0.0, "magnetic_order": "none"}, "notes_on_the_results": {"notes": ["The bands touch, cross or nearly do, so any gap is under 0.05 eV.", "The band edges aren't followed once the gap has closed, so how far the bands overlap or have crossed is unknown.", "With the coupling, the bands touch or nearly do, so any gap is under 0.05 eV.", "The remaining notes are on the crystal's structure and ground state.", "Spin–orbit coupling takes the ground state's density of states at the Fermi level from 0.06 to 0.08 per eV per atom."]}, "run_times": {"this_property": ["HSE06 single point with band energies (28 atoms, 3×3×3 k-mesh, bands at 3 k-points): 4.6 min on 32 vCPUs (AMD EPYC).", "r²SCAN+SOC single point with band energies (28 atoms, 32 k-points, with a search for the band edges over many further k-points): 97 s on 16 vCPUs (AMD EPYC).", "HSE06+SOC single point with band energies (28 atoms, 3×3×3 k-mesh, bands at 1 k-point): 1.8 h on 8 vCPUs (Intel Xeon).", "r²SCAN single point, 2 runs (28 atoms): 24 s (3×3×3 k-mesh) and 37 s (4×4×4 k-mesh) on 4 vCPUs (AMD EPYC).", "r²SCAN single point (28 atoms, 5×5×5 k-mesh): 20 s on 16 vCPUs (AMD EPYC).", "r²SCAN single point with band energies, 4 runs (28 atoms, 4×4×4 k-mesh): from 23 s (bands at 16 k-points) to 55 s (bands at 52 k-points) on 16 vCPUs (AMD EPYC), summing to 2.9 min.", "Together these used 19 vCPU-hours."]}}